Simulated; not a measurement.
{"material": "amorphous Ge₄₀Te₄₂Se₁₈", "nominal_atomic_percent": {"Ge": 40.0, "Se": 18.0, "Te": 42.0}, "how_its_cells_were_made": "A learned potential (a NEP) cooled 6 melts of about 100 atoms (starting temperature 1200 K) at 0.7 to 2.1 K/ps, under 0.3 GPa, and another, PET-MAD, annealed them. VASP, in r²SCAN+rVV10 without spin, then relaxed each glass's atoms and volume at 0 K. The melts were cooled under a load, which was chosen to bring six trial glasses near their measured densities. So fast a quench leaves more disorder than a real glass has, and the composition may really crystallise or unmix.", "cell": "Number 4 of 6. One cell's values scatter about the glass's.", "atoms_in_the_cell": {"Ge": 40, "Se": 18, "Te": 42}, "structure": {"method": "A learned potential's quench, last relaxed in r²SCAN+rVV10 by our DFT code.", "cubic_cell_side_angstrom": 14.757, "positions_angstrom": {"Ge": [[9.61, 2.32, 11.42], [11.67, 12.44, 14.55], [11.02, 7.97, 8.21], [12.11, 6.79, 5.97], [4.6, 10.46, 0.77], [6.65, 0.97, 12.92], [7.52, 8.68, 9.04], [9.05, 11.7, 7.94], [5.45, 8.7, 7.24], [3.6, 13.93, 0.29], [1.14, 0.99, 7.91], [6.78, 4.18, 8.44], [13.2, 5.79, 12.23], [13.12, 14.23, 13.65], [13.85, 8.92, 3.89], [9.39, 5.52, 9.88], [0.71, 12.52, 4.01], [3.19, 8.75, 10.01], [13.5, 12.75, 5.76], [7.44, 4.93, 0.38], [2.48, 12.42, 8.39], [12.85, 2.29, 6.28], [12.97, 2.67, 13.18], [2.74, 3.24, 5.13], [5.06, 4.86, 6.66], [4.65, 2.82, 0.33], [11.67, 6.49, 1.65], [4.88, 7.48, 13.2], [2.78, 10.88, 6.39], [14.46, 8.25, 10.84], [10.32, 14.42, 5.32], [2.57, 1.25, 12.06], [1.63, 1.07, 5.51], [14.65, 5.49, 3.37], [7.56, 8.2, 0.98], [8.29, 10.65, 12.75], [1.55, 12.56, 0.22], [12.52, 10.03, 8.29], [11.74, 4.36, 5.34], [10.93, 9.01, 14.6]], "Se": [[8.44, 5.84, 7.7], [14.3, 2.73, 8.16], [8.81, 10.19, 0.76], [5.5, 8.7, 2.11], [12.59, 4.28, 3.04], [13.88, 10.26, 6.28], [8.47, 6.4, 2.18], [13.45, 8.03, 13.01], [1.85, 7.51, 11.5], [13.31, 1.36, 0.36], [14.56, 6.78, 5.4], [11.32, 0.72, 7.21], [1.96, 4.36, 3.12], [7.36, 7.09, 13.61], [14.35, 10.36, 9.86], [0.42, 13.63, 8.72], [2.7, 4.69, 7.03], [0.01, 13.35, 1.82]], "Te": [[5.37, 12.73, 1.73], [5.35, 11.09, 6.04], [5.36, 7.39, 10.45], [5.3, 10.21, 13.07], [2.94, 13.83, 4.57], [9.59, 13.71, 0.72], [9.25, 9.47, 6.67], [11.15, 10.85, 12.52], [9.84, 7.93, 10.82], [14.48, 7.1, 1.4], [11.16, 8.08, 3.83], [2.57, 1.42, 1.09], [8.37, 0.44, 9.91], [13.34, 6.24, 9.61], [0.35, 4.05, 12.67], [11.42, 12.36, 8.75], [1.97, 10.02, 0.64], [11.17, 4.62, 13.37], [14.13, 1.18, 4.29], [0.48, 13.04, 12.67], [7.32, 11.3, 9.89], [12.3, 0.76, 11.49], [7.29, 1.72, 7.71], [4.91, 5.16, 1.33], [5.3, 2.91, 4.9], [2.63, 8.42, 7.49], [4.54, 14.09, 8.22], [3.31, 1.58, 9.32], [4.47, 14.04, 12.57], [5.8, 6.94, 5.29], [8.44, 13.45, 12.94], [9.26, 3.69, 4.96], [2.08, 10.23, 3.85], [7.4, 4.34, 11.09], [12.76, 10.53, 1.17], [6.75, 1.41, 0.85], [4.38, 3.25, 12.49], [11.48, 12.54, 3.97], [8.07, 13.41, 6.19], [9.84, 1.45, 3.47], [3.17, 11.25, 10.63], [11.12, 3.62, 9.51]]}}, "density": {"method": "The volume that VASP's r²SCAN+rVV10 gave after the learned potential's quench.", "known_error": "It was about 4% under the measured density in 32 chalcogenide glasses and films.", "g_per_cm3": 5.0}, "thermal_conductivity": {"method": "Calculated by the harmonic theory of Allen and Feldman, in r²SCAN+rVV10 without spin, by our plane-wave PAW DFT code. That relaxed the cell's atoms again at its volume, to 0.003 eV/Å, and found its force constants by perturbation theory, at 300 eV and Γ. They were interpolated to 4×4×4 wavevectors, with the long-ranged forces of the Born charges. A mode's diffusivity sums its couplings to the others by the heat flux, and we gave that sum's delta function a Gaussian's standard deviation of 0.33 meV, which is four spacings of the lower half of the modes. The modes have Bose–Einstein statistics, and the structure is frozen at every temperature. Anharmonicity, the long free paths of sound waves, any electrons' heat and a film's interfaces are left out.", "known_error": "It usually reads low, and it failed its check on changes. For about 35 chalcogenide glasses and films at room temperature, it gave a median of about 0.75 of the measured value, and 0.6 to 1.15 for eight in ten. Most bulk selenides read about 0.7, as did Ge₂Sb₂Te₅, the best-measured film, while one laboratory's films and two Te-rich glasses mostly read high. It followed the changes among bulk Ge–Ga–Se glasses, but among like tellurides it did worse than assuming none. Other temperatures are unchecked, and many such glasses soften or crystallise below 600 K.", "at_300_k_w_per_m_k": 0.136, "along_x_y_and_z_at_300_k_w_per_m_k": [0.143, 0.157, 0.109], "by_temperature_w_per_m_k": {"100 K": 0.126, "150 K": 0.132, "200 K": 0.134, "250 K": 0.135, "300 K": 0.136, "400 K": 0.137, "500 K": 0.137, "600 K": 0.137}}, "dielectric_response": {"method": "Perturbation theory in r²SCAN+rVV10 by our DFT code, on one shifted k-point, with the ions' part from the harmonic modes at Γ. One soft mode can dominate that part in a cell.", "known_error": "These weren't checked against measurements, and defect levels in a quenched cell's gap can inflate them. In 99 chalcogenide cells the electronic constant was a median 6% above that of a method in VASP, and the static one 9%. In this cell, the program warned that the k-points may be too few for this response.", "electronic_dielectric_constant": 13.0, "static_dielectric_constant": 20.9, "mean_born_charges_e": {"Ge": 2.07, "Se": -1.87, "Te": -1.17}}, "notes_on_the_results": {"remarks": ["1 of the 6 melts showed Bragg peaks at first, and ended amorphous only when cooled again, faster."]}, "run_times": ["r²SCAN+rVV10 relaxation, perturbation theory with a field and Allen–Feldman sums in our DFT code (100 atoms): 1,130 s on 16 vCPUs (AMD EPYC)."]}